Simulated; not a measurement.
{"formula": "Ca5MgZn4", "space_group": "P4/mmm", "property": "plasma frequency and Fermi velocity", "method": {"name": "r²SCAN", "program": "The DFT code and BoltzTraP2 26.3.1", "known_error": "In our tests on 28 metals, its plasma frequencies missed the measured ones by 13% in the median and were mostly too high, most of all in the magnets Fe and FeSn, at 1.7 and 2.6 times the measured."}, "notes": ["BoltzTraP2 interpolated the bands from 220 irreducible k-points. The sums over the Fermi surface are at 300 K, without spin–orbit coupling. The plasma frequency is Drude's, unscreened. All electrons are taken to have one mean free path λ, which isn't calculated. Correlations that make electrons heavier are left out."], "values": {"plasma_frequency_eV": 5.42, "rms_fermi_velocity_1e5_m_per_s": 6.97, "resistivity_times_mean_free_path_1e-16_ohm_m2": 12.6, "lowest_plasma_frequency_eV": 5.38, "highest_plasma_frequency_eV": 5.49, "resistivity_times_mean_free_path_along_best_axis_1e-16_ohm_m2": 12.2, "resistivity_times_mean_free_path_along_worst_axis_1e-16_ohm_m2": 13.5}, "structure": {"cell": {"a": 3.664, "c": 19.147}, "sites": [["Ca", "1a", 0, 0, 0], ["Ca", "2g", 0, 0, 0.191], ["Ca", "2g", 0, 0, 0.38], ["Mg", "1d", 0.5, 0.5, 0.5], ["Zn", "2h", 0.5, 0.5, 0.095], ["Zn", "2h", 0.5, 0.5, 0.2874]], "relaxed_in": "r²SCAN", "starting_structure": "a calculated one from the Alexandria database"}, "ground_state": {"method": "r²SCAN", "program": "dft", "energy_above_hull_meV_per_atom": 21, "magnetic_order": "none"}, "notes_on_the_results": {"notes": ["The plasma frequency is 5.38 eV in the ab plane and 5.49 along c, with a root mean square of 5.42. On their own k-mesh, these sums have 0.59 states per eV and atom at the Fermi level.", "The resistivity times λ is 12.2 × 10⁻¹⁶ Ω m² in the ab plane and 13.5 along c, with a harmonic mean of 12.6."]}, "run_times": {"this_property": ["r²SCAN single point with band energies (10 atoms, 162 k-points, bands at 45 k-points): 23 s on 4 vCPUs (AMD EPYC).", "r²SCAN single point with band energies, 4 runs (10 atoms, 162 k-points): from 12 s (bands at 100 k-points) to 23 s (bands at 320 k-points) on 16 vCPUs (AMD EPYC), summing to 75 s.", "BoltzTraP2, band interpolation and Boltzmann transport, 3 runs (10 atoms): from 12 s (10 bands, 45 irreducible k-points) to 16 s (11 bands, 100 irreducible k-points) on 4 vCPUs (AMD EPYC), summing to 42 s.", "Together these used 24 vCPU-minutes."]}}